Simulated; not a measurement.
{"formula": "K2PbSnBr6", "space_group": "R3", "property": "Bader charges", "method": {"name": "r²SCAN+rVV10, with Bader's analysis of the density", "program": "our DFT code", "known_error": "In our tests on over 100 crystals, our DFT code's and VASP's mean charges of an element differed by 0.01 e in the median, and by about 0.3 e at most, in perchlorates, where our DFT code's match a calculation with all the electrons."}, "notes": ["A Bader charge is not an oxidation state: in a salt it's usually smaller, and in an alloy it also counts how the atoms share the space.", "Our own script averages the atoms' charges, and gives any maximum of the density on a bond between two like atoms of a non-metal or metalloid to those atoms.", "The values leave out spin–orbit coupling.", "The remaining notes are on the crystal's structure and ground state.", "Without spin–orbit coupling, the gap in r²SCAN+rVV10 of a halide of Tl or Pb is typically about 10% too narrow.", "With spin–orbit coupling a gap in r²SCAN+rVV10 is usually too narrow, so it needn't be nearer the real one than the gap without."], "structure": {"cell": {"a": 8.012, "c": 19.781}, "sites": [["K", "3a", 0, 0, 0], ["K", "3a", 0, 0, 0.4992], ["Pb", "3a", 0, 0, 0.2146], ["Sn", "3a", 0, 0, 0.7137], ["Br", "9b", 0.065, 0.3518, 0.7884], ["Br", "9b", 0.069, 0.7107, 0.29]], "relaxed_in": "r²SCAN+rVV10", "starting_structure": "a calculated one from the Alexandria database"}, "values": {"mean_charges_e": {"K": 0.86, "Pb": 1.2, "Sn": 1.22, "Br": -0.69}, "mean_basin_volumes_Å3": {"K": 22.4, "Pb": 25.5, "Sn": 23.6, "Br": 43.0}}, "ground_state": {"method": "r²SCAN+rVV10", "program": "our DFT code", "energy_above_hull_meV_per_atom": 41, "magnetic_order": "none"}, "notes_on_the_results": {"notes": ["The basins leave out 4% of the cell, where the density is under 0.001 electrons per bohr³."]}, "run_times": {"this_property": ["Our DFT code, r²SCAN+rVV10 single point with Bader charges (10 atoms, 5×5×5 k-mesh): 61 s on 4 vCPUs (Intel Xeon)."]}}